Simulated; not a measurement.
{"compound": "Cr(C5Me5)(C6H10)(NO)", "formula": "C16H25CrNO", "g_per_mol": 299.4, "ligands_with_charges_guessed_from_their_bond_lengths": {"C5Me5": "Cc1c(C)c(C)[c-](C)c1C, bound by 5 C", "C6H10": "C=C(C)C(=C)C, bound by 4 C", "NO": "[N-]=O, bound by 1 N"}, "crystal": "The start is a measured structure (at 193 K, Norman et al., 2006, doi:10.1021/om050847+; COD 4083830). As it's used here, it's in P2_1/c and is made of molecules, with 4 C16H25CrNO in a primitive cell.", "method": "Plane-wave PAW DFT in VASP 6.6.1, at 520 eV, without spin–orbit coupling. rev-vdW-DF2 relaxed the crystal, with its cell and in its starting symmetry unless a mode at Γ proved clearly unstable, and the free molecule. r²SCAN-D4, r²SCAN+rVV10 and, in all but the dearest crystals, PBE0-D4 are single points on those structures. The compound is taken to stay this crystal and to evaporate whole: melting, other crystal forms, the loss of a ligand and decomposition weren't calculated, so a value doesn't show that it can be sublimed. Each molecule is in a cube that keeps it over 9 Å from its images, with a dipole correction. The crystal's k-mesh is 2×2×1 for its energies, in a primitive cell of 8.5×8.6×23.5 Å, and repeats over at least 10.5 Å for its relaxation. PBE0's exact exchange is cut off at 7 Å in both phases. No larger or smaller molecule was tried in the vapour. Its vibrations weren't calculated, so it has no vapour pressure, and the crystal's stability is untested.", "known_errors": ["In a check against measurements, rev-vdW-DF2 met our marks for enthalpies and temperatures, but missed our mark for changes between like compounds. They're mostly halides, carbonyls, cyclopentadienyls and β-diketonates, with no amide or alkoxide. Some vibrations, single points and gases' shapes were redone after its first scores.", "On 69 measured crystals the enthalpy's mean error was 13% in rev-vdW-DF2, 13% in r²SCAN-D4, 19% in r²SCAN+rVV10 and 11% in PBE0-D4, with biases of +8%, +3%, +17% and +3%. Part of that is the measurements', as two of one compound differ by 13% on average, in the 39 that have several. In rev-vdW-DF2 the change between 92 like pairs was off by 14 kJ/mol (81% of its mean size), with the right sign in 40 of the 53 changes of 10 kJ/mol or more.", "On 29, the kelvins at which a measured pressure is reached were off by 8%, 12%, 8% and 12%, in that order of methods, and the pressures by a mean 1.0, 1.6, 1.0 and 1.7 powers of ten. For the 16 metal-organics, hypothetical packings included, log10 of the calculated pressure over the measured one averaged +1.2, +1.9, +0.1 and +2.4, and 9 M(acac)3's entropies of sublimation were 12 to 20% too high, which r²SCAN+rVV10's high enthalpies offset.", "Hypothetical packings were off by 24% in 25 enthalpies and 15% in 6 temperatures, in rev-vdW-DF2. The worst temperature, ZrBr4's, was off by -44%.", "A second DFT program, our DFT code, repeated 44 early crystals' static energies on the same structures. It differed by a mean 1.5% in r²SCAN+rVV10, but was always lower in rev-vdW-DF2: by 4 to 7% for compounds with carbon, and by up to 18% for halides.", "In small crystals, 680 eV (six tested) or finer grids (five) moved the static energies by 0.6% at most. Another 3 Å on the least vacuum and the mesh's least repeat (eleven) moved them by up to 0.3%, or 2% in SbI3. A larger cell for the vibrations moved six crystals' entropies by up to 1.6%, and their lowest optical modes by up to 7%, but in 39 whose first cell had forces of over 0.04 eV/Å it moved the entropy by up to 6%, and in 17 of those a low mode by 10 to 58%. ", "For a random 30 early molecules of over 35 atoms, a longer search of the gas's shapes, from another seed, gained at most 0.6 kJ/mol (0.3% of the static energy). "], "spin": {"net_unpaired_electrons": "0", "about": "No other spin of the crystal's own molecule was calculated."}, "sublimation": [{"change": "Cr(C5Me5)(C6H10)(NO), crystal → Cr(C5Me5)(C6H10)(NO), gas", "static_energy_kJ_per_mol": {"rev-vdW-DF2": 111.1, "r²SCAN-D4": 99.1, "r²SCAN+rVV10": 116.0, "PBE0-D4": 93.4, "range": "22.6 kJ/mol, 22% of their mean size"}, "enthalpy_at_298_K_kJ_per_mol_guessed_as_2RT_less": {"rev-vdW-DF2": 106.2, "r²SCAN-D4": 94.2, "r²SCAN+rVV10": 111.1, "PBE0-D4": 88.5, "range": "22.6 kJ/mol, 23% of their mean size"}}], "parts_of_the_first_static_energy_kJ_per_mol": {"parting_the_rigid_molecules_in_rev-vdW-DF2": 114.1, "their_relaxing_in_the_gas_in_rev-vdW-DF2": -3.0, "the_D4_term_of_r²SCAN-D4": 63.8, "the_D4_term_of_PBE0-D4": 99.9}, "in_rev-vdW-DF2": {"mean_bonds_Å": {"measured": {"Cr–N": 1.667, "Cr–C": 2.216}, "relaxed_crystal": {"Cr–N": 1.658, "Cr–C": 2.202}, "gas": {"Cr–N": 1.661, "Cr–C": 2.198}}, "crystal": {"density_g_per_cm3": 1.313, "short_contacts_between_molecules_Å": {"C···H": 2.69, "H···H": 2.14, "O···H": 2.51}, "space_group": "P2_1/c", "hall_symbol": "-P 2ybc", "cell_Å_and_degrees": [8.605, 23.485, 8.475, 90.0, 117.794, 90.0], "fractional_sites": "Cr 0.2490 0.1128 0.0712; O 0.9584 0.1092 0.1480; N 0.0831 0.1064 0.1181; C 0.2635 0.0042 0.3000; C 0.6498 0.0793 0.2769; C 0.5117 0.2277 0.1308; C 0.1138 0.2455 0.0442; C 0.5198 0.1283 0.8721; C 0.8790 0.1590 0.7369; C 0.1327 0.0839 0.6422; C 0.2939 0.0242 0.0214; C 0.4294 0.1256 0.3582; C 0.3510 0.0336 0.2048; C 0.4788 0.0789 0.2854; C 0.3607 0.1913 0.0082; C 0.1813 0.2002 0.9682; C 0.3660 0.1464 0.8971; C 0.0752 0.1608 0.8300; C 0.1889 0.1268 0.7889; H 0.2555 0.0312 0.4019; H 0.1302 0.9896 0.2058; H 0.3427 0.9663 0.3690; H 0.6413 0.0600 0.1554; H 0.7468 0.0540 0.3900; H 0.7048 0.1224 0.2907; H 0.5176 0.2666 0.0605; H 0.6390 0.2059 0.1785; H 0.4981 0.2418 0.2476; H 0.2148 0.2594 0.1764; H 0.9996 0.2307 0.0588; H 0.0719 0.2835 0.9565; H 0.5289 0.0817 0.8623; H 0.6458 0.1428 0.9803; H 0.5076 0.1460 0.7458; H 0.8272 0.1885 0.6217; H 0.8238 0.1720 0.8251; H 0.8287 0.1163 0.6855; H 0.0902 0.1049 0.5116; H 0.0218 0.0579 0.6319; H 0.2407 0.0546 0.6634; H 0.1876 0.9938 0.9494; H 0.3836 0.0308 0.9651; H 0.5195 0.1619 0.4058; H 0.3452 0.1208 0.4218"}, "gas": {"Cr(C5Me5)(C6H10)(NO)": {"search": "The learned potential OrbMol-v2 relaxed 24 shaken starts, with any groups turned, and no other isomer tried. DFT relaxed the shape that it has in the crystal's start, and the potential's lowest. They ended within 0.3 kJ/mol. One ring was then turned halfway to its next atom and it was relaxed again, which gained under 0.3 kJ/mol, if anything.", "ligand_atoms_at_bonding_distance": "Cr has 9 C and 1 N", "dipole_D": 3.36, "structure_Å": "Cr 0.332 -0.101 -0.107; O 2.811 1.298 -0.376; N 1.823 0.614 -0.270; C -0.997 -2.670 -1.396; C 2.741 -2.043 -0.750; C -0.288 3.006 -0.944; C 0.746 2.389 2.010; C -2.529 0.857 -1.662; C -0.788 -0.187 3.072; C -2.838 -1.109 0.853; C 0.360 -0.689 -2.242; C 0.858 -1.940 0.961; C 0.233 -1.798 -1.371; C 1.282 -1.992 -0.386; C -0.695 1.838 -0.101; C -0.222 1.557 1.229; C -1.672 0.848 -0.436; C -0.883 0.383 1.692; C -1.794 -0.053 0.669; H -1.253 -3.087 -0.413; H -1.874 -2.142 -1.799; H -0.799 -3.526 -2.067; H 2.960 -1.521 -1.692; H 3.035 -3.100 -0.882; H 3.375 -1.614 0.040; H -0.893 3.898 -0.701; H -0.422 2.795 -2.015; H 0.768 3.269 -0.788; H 1.480 2.883 1.359; H 1.304 1.782 2.737; H 0.212 3.176 2.571; H -2.841 -0.153 -1.961; H -2.014 1.318 -2.516; H -3.448 1.440 -1.477; H -1.506 0.316 3.745; H 0.216 -0.053 3.500; H -1.022 -1.261 3.092; H -3.294 -1.413 -0.098; H -3.651 -0.734 1.501; H -2.441 -2.015 1.338; H -0.471 -0.473 -2.918; H 1.331 -0.338 -2.593; H 1.609 -1.962 1.756; H -0.124 -2.322 1.246"}}}, "run_times": ["r²SCAN single point on a molecule, to choose its spin, in VASP (44 atoms): 86 s on 16 vCPUs (AMD EPYC).", "rev-vdW-DF2 relaxation of a crystal and its cell in VASP (176 atoms): 5,843 s on 16 vCPUs (AMD EPYC).", "single points on a crystal, up to r²SCAN+rVV10, in VASP (176 atoms): 2,404 s on 16 vCPUs (AMD EPYC).", "single points on a crystal, up to PBE0, in VASP (176 atoms): 6,717 s on 32 vCPUs (Intel Xeon).", "rev-vdW-DF2 single point on a molecule in its crystal's shape, in VASP (44 atoms): 176 s on 16 vCPUs (AMD EPYC).", "a search of a molecule's shapes, with the learned potential OrbMol-v2 (44 atoms): 183 s on 8 vCPUs (AMD EPYC).", "rev-vdW-DF2 relaxation of a molecule in VASP, 3 runs (44 atoms): 1,228 to 2,271 s each on 16 vCPUs (AMD EPYC).", "single points on a molecule, up to r²SCAN+rVV10, in VASP (44 atoms): 365 s on 16 vCPUs (Intel Xeon).", "single points on a molecule, up to PBE0, in VASP (44 atoms): 536 s on 16 vCPUs (AMD EPYC)."]}